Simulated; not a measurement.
{"formula": "InSn2Br5", "space_group": "I4/mcm", "property": "orbital make-up of the electronic states", "method": {"name": "r²SCAN+rVV10, with Löwdin's projections of the states", "program": "our DFT code", "known_error": "In our tests on 61 crystals, our DFT code and VASP agreed within 0.05 eV on a centre and 1 point on a share nine times in ten, but another choice of orbitals often changes a share by 10 to 60% of itself, and typically moves a centre by 0.1 eV, or by 0.3 for an early metal's d and 0.7 for a metal's p."}, "notes": ["Our DFT code projects the states on free atoms' orbitals, made orthogonal by Löwdin's method, and our own script averages over energy, so counts and shares are approximate.", "A shell's centre is the mean energy of the middle 80% of its filled states, over all its element's atoms, and its marks are the means around their 10% and 90% points. Its count includes its share of the bonds, so a formally empty shell has one too.", "Energies are from the valence-band top, and states are counted down to −17 eV. A shell may have gaps between its marks, so its centre is a mean and needn't be a level. Weight in a distant band can pull a mark far out, and the centre too.", "The shares of the highest filled and the lowest empty state are means over any states that are degenerate with them. Those within 0.3 eV can differ, since a flatter band nearby can outweigh that state.", "The rest of the states lies in shells that aren't named, such as most elements' outer s, or in no orbital, as between the atoms.", "These states are calculated without spin–orbit coupling, which would split Br 4p, In 5p and Sn 5p.", "The remaining notes are on the crystal's structure and ground state.", "The gap of a halide in r²SCAN+rVV10 is typically 25 to 35% too narrow, by our tests."], "structure": {"cell": {"a": 8.277, "c": 14.22}, "sites": [["In", "4a", 0, 0, 0.25], ["Sn", "8h", 0.1742, 0.6742, 0], ["Br", "4c", 0, 0, 0], ["Br", "16l", 0.1605, 0.6605, 0.3602]], "relaxed_in": "r²SCAN+rVV10", "starting_structure": "a calculated one from the Materials Project"}, "values": {"filled_shells": {"In 5s": {"electrons_per_atom": 2.0, "centre_eV": -2.04, "lower_mark_eV": -4.3, "upper_mark_eV": -0.2}, "In 5p": {"electrons_per_atom": 0.8, "centre_eV": null, "lower_mark_eV": null, "upper_mark_eV": -1.4}, "Sn 5s": {"electrons_per_atom": 1.9, "centre_eV": -4.99, "lower_mark_eV": -7.2, "upper_mark_eV": -0.5}, "Sn 5p": {"electrons_per_atom": 1.5, "centre_eV": null, "lower_mark_eV": null, "upper_mark_eV": -1.3}, "Br 4p": {"electrons_per_atom": 5.3, "centre_eV": -2.18, "lower_mark_eV": -4.3, "upper_mark_eV": -0.8}}, "shares_within_0.3_eV_of_the_valence_band_top_percent": {"Br 4p": 58, "In 5s": 24, "Sn 5s": 14, "Sn 5p": 3, "the rest": 1}, "shares_within_0.3_eV_of_the_conduction_band_bottom_percent": {"Sn 5p": 87, "Br 4p": 5, "In 5p": 3, "the rest": 5}, "shares_of_the_highest_filled_state_percent": {"Br 4p": 59, "In 5s": 26, "Sn 5s": 13, "Sn 5p": 2, "the rest": 1}, "shares_of_the_lowest_empty_state_percent": {"Sn 5p": 96, "Br 4p": 1, "the rest": 3}}, "ground_state": {"method": "r²SCAN+rVV10", "program": "our DFT code", "energy_above_hull_meV_per_atom": 0, "magnetic_order": "none"}, "notes_on_the_results": {"notes": ["Part of In 5p lies far down, among the s bands, which pull its lower mark down to −14.6 eV, and can pull its centre too, which comes out at −4.55 eV, so neither is given as a value.", "Part of Sn 5p lies far down, among the s bands, which pull its lower mark down to −14.0 eV, and can pull its centre too, which comes out at −4.11 eV, so neither is given as a value."]}, "run_times": {"this_property": ["Our DFT code, r²SCAN+rVV10 single point with density of states (16 atoms, 4×4×4 k-mesh, 8×8×8 k-mesh for the density of states): 29 s on 16 vCPUs (AMD EPYC)."]}}